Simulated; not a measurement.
{"formula": "TaNb2Tc3", "space_group": "P4/mmm", "property": "relaxed structure and formation energy", "method": {"name": "r²SCAN", "program": "dft", "known_error": "On alloys and other crystals with few anions or none in our tests, it missed measured formation enthalpies by 0.05 eV per atom and volumes by 1.5% on average. Its competing phases and elements may have used any of our builds. Put on one zero, their energies agreed within 0.13 meV per atom in nine of ten, but about one magnetic run in fifty ended in another state."}, "notes": ["A learned potential took the relaxation's first steps, and DFT finished it. No distortion of lower symmetry was looked for, except any that an order of spins or orbitals brings, so the crystal may be unstable against one.", "The values with spin–orbit coupling rest on a further run, with no atom moved. All the others leave it out.", "The hull is built from a list of measured and predicted phases of these elements, in the same method. Most of those were relaxed by a learned potential and then loosely by DFT, which in a few left the potential's cell as it was.", "In our tests the cohesive energies of 22 transition metals missed by 0.4 eV per atom on average, and a compound carries its elements' errors in proportion.", "The density takes Tc's mass number as 98.", "The states at the Fermi level are averaged over about 0.1 eV.", "A label such as Tc1 counts that element's sites, in the structure's order.", "The formation energy is relative to bcc Ta, bcc Nb and hcp Tc.", "Our list of phases has no other structure of this formula, so none was compared.", "Technetium has no stable isotope, so this crystal is radioactive."], "values": {"formation_energy_eV_per_atom": -0.475, "energy_above_hull_meV_per_atom": 1, "cohesive_energy_eV_per_atom": 7.07, "band_gap_eV": 0.0, "states_at_fermi_level_per_eV_per_atom": 0.26, "unenhanced_sommerfeld_coefficient_mJ_per_K2_per_mol_of_atoms": 0.61, "density_g_per_cm3": 11.43, "volume_Å3_per_atom": 15.99, "magnetic_order": "none", "formation_energy_with_spin_orbit_eV_per_atom": -0.476, "band_gap_with_spin_orbit_eV": 0.0, "states_at_fermi_level_with_spin_orbit_per_eV_per_atom": 0.26, "dimensions_of_bonding": 3, "is_polar": false, "nearest_neighbours_Å": {"Nb–Tc": 2.75, "Ta–Tc": 2.75}, "neighbours": {"Ta": "8 Tc at 2.75 Å, 4 Ta at 3.17 Å and 2 Nb at 3.17 Å", "Nb": "8 Tc at 2.75 Å, 5 Nb at 3.17 Å and 1 Ta at 3.17 Å", "Tc1": "8 Nb at 2.75 Å and 6 Tc (4 at 3.17 and 2 at 3.18 Å)", "Tc2": "4 Ta at 2.75 Å, 4 Nb at 2.75 Å and 6 Tc (5 at 3.17 and 1 at 3.18 Å)"}, "lowest_mixture_of_other_formulas": [{"formula": "TaNb3Tc4", "space_group": "Pmmm", "share_of_atoms": 0.889, "formation_energy_eV_per_atom": -0.463, "structure_is_by_analogy": true}, {"formula": "TaTc", "space_group": "Pm-3m", "share_of_atoms": 0.111, "formation_energy_eV_per_atom": -0.58, "structure_is_from": "the Materials Project"}], "energy_above_that_mixture_meV_per_atom": 1}, "structure": {"cell": {"a": 3.174, "c": 9.52}, "sites": [["Ta", "1a", 0, 0, 0], ["Nb", "2g", 0, 0, 0.3334], ["Tc", "1d", 0.5, 0.5, 0.5], ["Tc", "2h", 0.5, 0.5, 0.1663]], "relaxed_in": "r²SCAN", "before_relaxation": {"source": "a calculated one from the Open Quantum Materials Database", "space_group": "P4/mmm", "cell": {"a": 3.188, "c": 9.56}, "sites": [["Ta", "1a", 0, 0, 0], ["Nb", "2g", 0, 0, 0.3334], ["Tc", "1d", 0.5, 0.5, 0.5], ["Tc", "2h", 0.5, 0.5, 0.166]]}}, "notes_on_the_results": {"notes": ["The relaxed crystal is itself among the listed phases, one from OQMD.", "No lower state came from starting with parallel spins."]}, "run_times": {"relaxation_and_ground_state": ["The learned potential PET-MAD, first guess at the structure, which DFT may not use (6 atoms): 13 s on 4 vCPUs (Intel Xeon).", "r²SCAN single point, 5 runs (6 atoms): from 6 s (100 k-points, spin-polarised) to 25 s (324 k-points, spin-polarised, light settings) on 4 vCPUs (Intel Xeon), summing to 58 s.", "r²SCAN relaxation (6 atoms, 392 k-points, 5 steps): 33 s on 4 vCPUs (Intel Xeon).", "r²SCAN single point with band energies (6 atoms, 432 k-points, bands at 234 k-points): 20 s on 4 vCPUs (Intel Xeon).", "r²SCAN single point with density of states (6 atoms, 243 k-points, 1,944-point k-mesh for the density of states): 11 s on 4 vCPUs (Intel Xeon).", "r²SCAN+SOC single point with density of states (6 atoms, 243 k-points, 1,944-point k-mesh for the density of states): 13 s on 16 vCPUs (Intel Xeon).", "Together these used 12 vCPU-minutes."]}}